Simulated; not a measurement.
{"series": "A molecule breaks one of a surface atom's bonds (the etchant: H₂O; the proton's relay: none; the atom's end groups: Br₂; the atom's bonds to the solid: 2; the earlier steps: 1 × Br₂; the kind of bond: one to the solid)", "what_changes": "the surface and its site", "about": "These values are gathered from the members' own records, and the series may have further members that aren't given here. A pair of members is compared in the methods that have both. The methods disagree on it if two put it in opposite orders, each by more than any stated margin, and it's otherwise too close to tell if one is within that margin. Signs are counted likewise. A percentage is null where the mean size is within the margin. Agreement between methods doesn't show that they're right.", "quantities": [{"quantity": "the barrier from the lowest earlier minimum on the surface to the saddle, in eV", "methods_and_checks": ["Plane-wave PAW DFT on slabs in VASP 6.6.1, with no zero-point terms. A learned potential proposed the structures, r²SCAN+rVV10 converged them, and any other method is a single point on those. Where 17 saddles from the same search were set against experiments, mostly for small molecules on silicon and metals, r²SCAN+rVV10's energy from the gas was off by 0.38 eV on average (70% of their mean size), and too low in 16. Against seven measured activation energies of eliminations from silanes, halodisilanes and germanes in the gas, r²SCAN+rVV10 with zero-point terms was off by 0.18 eV on average (8%), and missed our mark on the changes between like reactions (0.28 eV off, or about 100% of their mean size). On those molecules ωB97M-V (7%) and CCSD(T) (5%) met our marks. The highest step of one atom's removal didn't predict the measured activation energies of eight whole etches of Si and SiO₂, and missed our mark. Three of those, all by halogens or their atoms, had a stage for which no path to a stable product was found, and the other five were off by 0.8 eV on average (about 80%). These checks, and any counts of repeated searches, are from calculations in our DFT code, another code. The quickest 26 of 28 steps that were searched afresh in both codes had the same sort of outcome, though in one a search found only a part of the path. Their r²SCAN+rVV10 barriers and other energies differed by a mean 0.018 eV (under 2%), and by at most 0.05 eV but for two reaction energies (0.13 and 0.28 eV), whose searches probably found different products. The other 2 weren't compared. RPBE has no dispersion term, so can put a state that dispersion binds, as it does a large adsorbed molecule, far too high. The methods' agreement is therefore also counted without it. A value “on a cluster” is a hybrid's on the slab, corrected to the named method on a cluster that is cut from it, and so isn't independent of that hybrid's."], "members": [{"member": "Ge(100)-(2×1), with one Br on each dimer atom; site 1; (*Ge)₂GeBr₂; bond to *Ge (a back bond)", "note": "Its own record lists a doubt. One of its site's halogens bridges two atoms. Its path starts after some of the surface's atoms have changed their bonds, whose barrier wasn't calculated. Its layer is crowded, and the value includes that strain or its relief.", "r²SCAN+rVV10": 0.56, "HSE06-D3(BJ)": 0.72, "rev-vdW-DF2": 0.68, "RPBE": 0.43, "ωB97M-V on a cluster": 0.6}, {"member": "Si(100)-(2×1), with one Br on each dimer atom; site 1; (*Si)₂SiBr₂; bond to *Si (a back bond)", "note": "Its own record lists a doubt. One of its site's halogens bridges two atoms. Its layer is crowded, and the value includes that strain or its relief.", "r²SCAN+rVV10": 0.59, "HSE06-D3(BJ)": 0.61, "rev-vdW-DF2": 0.54, "RPBE": 0.9, "ωB97M-V on a cluster": 0.53}], "agreement": {"margin": 0.03, "all methods but RPBE and ωB97M-V on a cluster": {"on_each_member's_sign": {"agree": 2, "disagree": 0}, "on_each_pair's_order": {"agree": 0, "disagree": 0, "too_close_to_tell": 1}}, "all methods": {"on_each_member's_sign": {"agree": 2, "disagree": 0}, "on_each_pair's_order": {"agree": 0, "disagree": 1}}, "HSE06-D3(BJ) against r²SCAN+rVV10": {"on_each_member's_sign": {"agree": 2, "disagree": 0}, "on_each_pair's_order": {"agree": 0, "disagree": 0, "too_close_to_tell": 1}, "mean_difference": 0.09, "mean_absolute_difference_as_percent_of_the_mean_size": 15.7, "mean_absolute_difference_in_changes_between_members_as_percent_of_their_mean_size": null}, "rev-vdW-DF2 against r²SCAN+rVV10": {"on_each_member's_sign": {"agree": 2, "disagree": 0}, "on_each_pair's_order": {"agree": 0, "disagree": 0, "too_close_to_tell": 1}, "mean_difference": 0.035, "mean_absolute_difference_as_percent_of_the_mean_size": 14.8, "mean_absolute_difference_in_changes_between_members_as_percent_of_their_mean_size": null}, "RPBE against r²SCAN+rVV10": {"on_each_member's_sign": {"agree": 2, "disagree": 0}, "on_each_pair's_order": {"agree": 0, "disagree": 0, "too_close_to_tell": 1}, "mean_difference": 0.09, "mean_absolute_difference_as_percent_of_the_mean_size": 38.3, "mean_absolute_difference_in_changes_between_members_as_percent_of_their_mean_size": null}, "ωB97M-V on a cluster against r²SCAN+rVV10": {"on_each_member's_sign": {"agree": 2, "disagree": 0}, "on_each_pair's_order": {"agree": 0, "disagree": 0, "too_close_to_tell": 1}, "mean_difference": -0.01, "mean_absolute_difference_as_percent_of_the_mean_size": 8.7, "mean_absolute_difference_in_changes_between_members_as_percent_of_their_mean_size": null}}}, {"quantity": "the largest rise on the whole way from the reactants to the products, any desorption included, in eV", "methods_and_checks": ["Plane-wave PAW DFT on slabs in VASP 6.6.1, with no zero-point terms. A learned potential proposed the structures, r²SCAN+rVV10 converged them, and any other method is a single point on those. Where 17 saddles from the same search were set against experiments, mostly for small molecules on silicon and metals, r²SCAN+rVV10's energy from the gas was off by 0.38 eV on average (70% of their mean size), and too low in 16. Against seven measured activation energies of eliminations from silanes, halodisilanes and germanes in the gas, r²SCAN+rVV10 with zero-point terms was off by 0.18 eV on average (8%), and missed our mark on the changes between like reactions (0.28 eV off, or about 100% of their mean size). On those molecules ωB97M-V (7%) and CCSD(T) (5%) met our marks. The highest step of one atom's removal didn't predict the measured activation energies of eight whole etches of Si and SiO₂, and missed our mark. Three of those, all by halogens or their atoms, had a stage for which no path to a stable product was found, and the other five were off by 0.8 eV on average (about 80%). These checks, and any counts of repeated searches, are from calculations in our DFT code, another code. The quickest 26 of 28 steps that were searched afresh in both codes had the same sort of outcome, though in one a search found only a part of the path. Their r²SCAN+rVV10 barriers and other energies differed by a mean 0.018 eV (under 2%), and by at most 0.05 eV but for two reaction energies (0.13 and 0.28 eV), whose searches probably found different products. The other 2 weren't compared. RPBE has no dispersion term, so can put a state that dispersion binds, as it does a large adsorbed molecule, far too high. The methods' agreement is therefore also counted without it. A value “on a cluster” is a hybrid's on the slab, corrected to the named method on a cluster that is cut from it, and so isn't independent of that hybrid's."], "members": [{"member": "Ge(100)-(2×1), with one Br on each dimer atom; site 1; (*Ge)₂GeBr₂; bond to *Ge (a back bond)", "note": "Its own record lists a doubt. One of its site's halogens bridges two atoms. Its path starts after some of the surface's atoms have changed their bonds, whose barrier wasn't calculated. Its layer is crowded, and the value includes that strain or its relief.", "r²SCAN+rVV10": 0.56, "HSE06-D3(BJ)": 0.72, "rev-vdW-DF2": 0.68, "RPBE": 0.82, "ωB97M-V on a cluster": 0.6}, {"member": "Si(100)-(2×1), with one Br on each dimer atom; site 1; (*Si)₂SiBr₂; bond to *Si (a back bond)", "note": "Its own record lists a doubt. One of its site's halogens bridges two atoms. Its layer is crowded, and the value includes that strain or its relief.", "r²SCAN+rVV10": 0.59, "HSE06-D3(BJ)": 0.61, "rev-vdW-DF2": 0.54, "RPBE": 0.97, "ωB97M-V on a cluster": 0.53}], "agreement": {"margin": 0.03, "all methods but RPBE and ωB97M-V on a cluster": {"on_each_member's_sign": {"agree": 2, "disagree": 0}, "on_each_pair's_order": {"agree": 0, "disagree": 0, "too_close_to_tell": 1}}, "all methods": {"on_each_member's_sign": {"agree": 2, "disagree": 0}, "on_each_pair's_order": {"agree": 0, "disagree": 1}}, "HSE06-D3(BJ) against r²SCAN+rVV10": {"on_each_member's_sign": {"agree": 2, "disagree": 0}, "on_each_pair's_order": {"agree": 0, "disagree": 0, "too_close_to_tell": 1}, "mean_difference": 0.09, "mean_absolute_difference_as_percent_of_the_mean_size": 15.7, "mean_absolute_difference_in_changes_between_members_as_percent_of_their_mean_size": null}, "rev-vdW-DF2 against r²SCAN+rVV10": {"on_each_member's_sign": {"agree": 2, "disagree": 0}, "on_each_pair's_order": {"agree": 0, "disagree": 0, "too_close_to_tell": 1}, "mean_difference": 0.035, "mean_absolute_difference_as_percent_of_the_mean_size": 14.8, "mean_absolute_difference_in_changes_between_members_as_percent_of_their_mean_size": null}, "RPBE against r²SCAN+rVV10": {"on_each_member's_sign": {"agree": 2, "disagree": 0}, "on_each_pair's_order": {"agree": 0, "disagree": 0, "too_close_to_tell": 1}, "mean_difference": 0.32, "mean_absolute_difference_as_percent_of_the_mean_size": 55.7, "mean_absolute_difference_in_changes_between_members_as_percent_of_their_mean_size": null}, "ωB97M-V on a cluster against r²SCAN+rVV10": {"on_each_member's_sign": {"agree": 2, "disagree": 0}, "on_each_pair's_order": {"agree": 0, "disagree": 0, "too_close_to_tell": 1}, "mean_difference": -0.01, "mean_absolute_difference_as_percent_of_the_mean_size": 8.7, "mean_absolute_difference_in_changes_between_members_as_percent_of_their_mean_size": null}}}, {"quantity": "the saddle's energy from the gas, in eV", "methods_and_checks": ["Plane-wave PAW DFT on slabs in VASP 6.6.1, with no zero-point terms. A learned potential proposed the structures, r²SCAN+rVV10 converged them, and any other method is a single point on those. Where 17 saddles from the same search were set against experiments, mostly for small molecules on silicon and metals, r²SCAN+rVV10's energy from the gas was off by 0.38 eV on average (70% of their mean size), and too low in 16. Against seven measured activation energies of eliminations from silanes, halodisilanes and germanes in the gas, r²SCAN+rVV10 with zero-point terms was off by 0.18 eV on average (8%), and missed our mark on the changes between like reactions (0.28 eV off, or about 100% of their mean size). On those molecules ωB97M-V (7%) and CCSD(T) (5%) met our marks. The highest step of one atom's removal didn't predict the measured activation energies of eight whole etches of Si and SiO₂, and missed our mark. Three of those, all by halogens or their atoms, had a stage for which no path to a stable product was found, and the other five were off by 0.8 eV on average (about 80%). These checks, and any counts of repeated searches, are from calculations in our DFT code, another code. The quickest 26 of 28 steps that were searched afresh in both codes had the same sort of outcome, though in one a search found only a part of the path. Their r²SCAN+rVV10 barriers and other energies differed by a mean 0.018 eV (under 2%), and by at most 0.05 eV but for two reaction energies (0.13 and 0.28 eV), whose searches probably found different products. The other 2 weren't compared. RPBE has no dispersion term, so can put a state that dispersion binds, as it does a large adsorbed molecule, far too high. The methods' agreement is therefore also counted without it. A value “on a cluster” is a hybrid's on the slab, corrected to the named method on a cluster that is cut from it, and so isn't independent of that hybrid's."], "members": [{"member": "Ge(100)-(2×1), with one Br on each dimer atom; site 1; (*Ge)₂GeBr₂; bond to *Ge (a back bond)", "note": "Its own record lists a doubt. One of its site's halogens bridges two atoms. Its path starts after some of the surface's atoms have changed their bonds, whose barrier wasn't calculated. Its layer is crowded, and the value includes that strain or its relief.", "r²SCAN+rVV10": 0.21, "HSE06-D3(BJ)": 0.46, "rev-vdW-DF2": 0.4, "RPBE": 0.82, "ωB97M-V on a cluster": 0.34}, {"member": "Si(100)-(2×1), with one Br on each dimer atom; site 1; (*Si)₂SiBr₂; bond to *Si (a back bond)", "note": "Its own record lists a doubt. One of its site's halogens bridges two atoms. Its layer is crowded, and the value includes that strain or its relief.", "r²SCAN+rVV10": 0.35, "HSE06-D3(BJ)": 0.41, "rev-vdW-DF2": 0.34, "RPBE": 0.97, "ωB97M-V on a cluster": 0.32}], "agreement": {"margin": 0.03, "all methods but RPBE and ωB97M-V on a cluster": {"on_each_member's_sign": {"agree": 2, "disagree": 0}, "on_each_pair's_order": {"agree": 0, "disagree": 1}}, "all methods": {"on_each_member's_sign": {"agree": 2, "disagree": 0}, "on_each_pair's_order": {"agree": 0, "disagree": 1}}, "HSE06-D3(BJ) against r²SCAN+rVV10": {"on_each_member's_sign": {"agree": 2, "disagree": 0}, "on_each_pair's_order": {"agree": 0, "disagree": 1}, "mean_difference": 0.155, "mean_absolute_difference_as_percent_of_the_mean_size": 55.4, "mean_absolute_difference_in_changes_between_members_as_percent_of_their_mean_size": 135.7}, "rev-vdW-DF2 against r²SCAN+rVV10": {"on_each_member's_sign": {"agree": 2, "disagree": 0}, "on_each_pair's_order": {"agree": 0, "disagree": 1}, "mean_difference": 0.09, "mean_absolute_difference_as_percent_of_the_mean_size": 35.7, "mean_absolute_difference_in_changes_between_members_as_percent_of_their_mean_size": 142.9}, "RPBE against r²SCAN+rVV10": {"on_each_member's_sign": {"agree": 2, "disagree": 0}, "on_each_pair's_order": {"agree": 1, "disagree": 0}, "mean_difference": 0.615, "mean_absolute_difference_as_percent_of_the_mean_size": 219.6, "mean_absolute_difference_in_changes_between_members_as_percent_of_their_mean_size": 7.1}, "ωB97M-V on a cluster against r²SCAN+rVV10": {"on_each_member's_sign": {"agree": 2, "disagree": 0}, "on_each_pair's_order": {"agree": 0, "disagree": 0, "too_close_to_tell": 1}, "mean_difference": 0.05, "mean_absolute_difference_as_percent_of_the_mean_size": 28.6, "mean_absolute_difference_in_changes_between_members_as_percent_of_their_mean_size": 114.3}}}, {"quantity": "the adsorption energy, in eV", "methods_and_checks": ["Plane-wave PAW DFT on slabs in VASP 6.6.1, with no zero-point terms. A learned potential proposed the structures, r²SCAN+rVV10 converged them, and any other method is a single point on those. Where 17 saddles from the same search were set against experiments, mostly for small molecules on silicon and metals, r²SCAN+rVV10's energy from the gas was off by 0.38 eV on average (70% of their mean size), and too low in 16. Against seven measured activation energies of eliminations from silanes, halodisilanes and germanes in the gas, r²SCAN+rVV10 with zero-point terms was off by 0.18 eV on average (8%), and missed our mark on the changes between like reactions (0.28 eV off, or about 100% of their mean size). On those molecules ωB97M-V (7%) and CCSD(T) (5%) met our marks. The highest step of one atom's removal didn't predict the measured activation energies of eight whole etches of Si and SiO₂, and missed our mark. Three of those, all by halogens or their atoms, had a stage for which no path to a stable product was found, and the other five were off by 0.8 eV on average (about 80%). These checks, and any counts of repeated searches, are from calculations in our DFT code, another code. The quickest 26 of 28 steps that were searched afresh in both codes had the same sort of outcome, though in one a search found only a part of the path. Their r²SCAN+rVV10 barriers and other energies differed by a mean 0.018 eV (under 2%), and by at most 0.05 eV but for two reaction energies (0.13 and 0.28 eV), whose searches probably found different products. The other 2 weren't compared. RPBE has no dispersion term, so can put a state that dispersion binds, as it does a large adsorbed molecule, far too high. The methods' agreement is therefore also counted without it. A value “on a cluster” is a hybrid's on the slab, corrected to the named method on a cluster that is cut from it, and so isn't independent of that hybrid's."], "members": [{"member": "Ge(100)-(2×1), with one Br on each dimer atom; site 1; (*Ge)₂GeBr₂; bond to *Ge (a back bond)", "note": "Its own record lists a doubt. One of its site's halogens bridges two atoms. Its path starts after some of the surface's atoms have changed their bonds, whose barrier wasn't calculated. Its layer is crowded, and the value includes that strain or its relief.", "r²SCAN+rVV10": -0.35, "HSE06-D3(BJ)": -0.26, "rev-vdW-DF2": -0.28, "RPBE": 0.39, "ωB97M-V on a cluster": -0.26}, {"member": "Si(100)-(2×1), with one Br on each dimer atom; site 1; (*Si)₂SiBr₂; bond to *Si (a back bond)", "note": "Its own record lists a doubt. One of its site's halogens bridges two atoms. Its layer is crowded, and the value includes that strain or its relief.", "r²SCAN+rVV10": -0.24, "HSE06-D3(BJ)": -0.21, "rev-vdW-DF2": -0.2, "RPBE": 0.07, "ωB97M-V on a cluster": -0.2}], "agreement": {"margin": 0.03, "all methods but RPBE and ωB97M-V on a cluster": {"on_each_member's_sign": {"agree": 2, "disagree": 0}, "on_each_pair's_order": {"agree": 1, "disagree": 0}}, "all methods": {"on_each_member's_sign": {"agree": 0, "disagree": 2}, "on_each_pair's_order": {"agree": 0, "disagree": 1}}, "HSE06-D3(BJ) against r²SCAN+rVV10": {"on_each_member's_sign": {"agree": 2, "disagree": 0}, "on_each_pair's_order": {"agree": 1, "disagree": 0}, "mean_difference": 0.06, "mean_absolute_difference_as_percent_of_the_mean_size": 20.3, "mean_absolute_difference_in_changes_between_members_as_percent_of_their_mean_size": 54.5}, "rev-vdW-DF2 against r²SCAN+rVV10": {"on_each_member's_sign": {"agree": 2, "disagree": 0}, "on_each_pair's_order": {"agree": 1, "disagree": 0}, "mean_difference": 0.055, "mean_absolute_difference_as_percent_of_the_mean_size": 18.6, "mean_absolute_difference_in_changes_between_members_as_percent_of_their_mean_size": 27.3}, "RPBE against r²SCAN+rVV10": {"on_each_member's_sign": {"agree": 0, "disagree": 2}, "on_each_pair's_order": {"agree": 0, "disagree": 1}, "mean_difference": 0.525, "mean_absolute_difference_as_percent_of_the_mean_size": 178.0, "mean_absolute_difference_in_changes_between_members_as_percent_of_their_mean_size": 390.9}, "ωB97M-V on a cluster against r²SCAN+rVV10": {"on_each_member's_sign": {"agree": 2, "disagree": 0}, "on_each_pair's_order": {"agree": 1, "disagree": 0}, "mean_difference": 0.065, "mean_absolute_difference_as_percent_of_the_mean_size": 22.0, "mean_absolute_difference_in_changes_between_members_as_percent_of_their_mean_size": 45.5}}}, {"quantity": "the reaction energy, in eV", "methods_and_checks": ["Plane-wave PAW DFT on slabs in VASP 6.6.1, with no zero-point terms. A learned potential proposed the structures, r²SCAN+rVV10 converged them, and any other method is a single point on those. Where 17 saddles from the same search were set against experiments, mostly for small molecules on silicon and metals, r²SCAN+rVV10's energy from the gas was off by 0.38 eV on average (70% of their mean size), and too low in 16. Against seven measured activation energies of eliminations from silanes, halodisilanes and germanes in the gas, r²SCAN+rVV10 with zero-point terms was off by 0.18 eV on average (8%), and missed our mark on the changes between like reactions (0.28 eV off, or about 100% of their mean size). On those molecules ωB97M-V (7%) and CCSD(T) (5%) met our marks. The highest step of one atom's removal didn't predict the measured activation energies of eight whole etches of Si and SiO₂, and missed our mark. Three of those, all by halogens or their atoms, had a stage for which no path to a stable product was found, and the other five were off by 0.8 eV on average (about 80%). These checks, and any counts of repeated searches, are from calculations in our DFT code, another code. The quickest 26 of 28 steps that were searched afresh in both codes had the same sort of outcome, though in one a search found only a part of the path. Their r²SCAN+rVV10 barriers and other energies differed by a mean 0.018 eV (under 2%), and by at most 0.05 eV but for two reaction energies (0.13 and 0.28 eV), whose searches probably found different products. The other 2 weren't compared. RPBE has no dispersion term, so can put a state that dispersion binds, as it does a large adsorbed molecule, far too high. The methods' agreement is therefore also counted without it. A value “on a cluster” is a hybrid's on the slab, corrected to the named method on a cluster that is cut from it, and so isn't independent of that hybrid's."], "members": [{"member": "Ge(100)-(2×1), with one Br on each dimer atom; site 1; (*Ge)₂GeBr₂; bond to *Ge (a back bond)", "note": "Its own record lists a doubt. One of its site's halogens bridges two atoms. Its path starts after some of the surface's atoms have changed their bonds, whose barrier wasn't calculated. Its layer is crowded, and the value includes that strain or its relief. It's to the lowest product found. The path's own is -0.50 eV in r²SCAN+rVV10. The lowest product also has Ge52–Br81 parted, which its energy includes. ", "r²SCAN+rVV10": -0.62, "HSE06-D3(BJ)": -0.45, "rev-vdW-DF2": -0.31, "RPBE": 0.15}, {"member": "Si(100)-(2×1), with one Br on each dimer atom; site 1; (*Si)₂SiBr₂; bond to *Si (a back bond)", "note": "Its own record lists a doubt. One of its site's halogens bridges two atoms. Its layer is crowded, and the value includes that strain or its relief. It's to the lowest product found, which is at another bond or site than the path. The path's own is -1.48 eV in r²SCAN+rVV10.", "r²SCAN+rVV10": -1.6, "HSE06-D3(BJ)": -1.41, "rev-vdW-DF2": -1.34, "RPBE": -0.77}], "agreement": {"margin": 0.03, "all methods but RPBE": {"on_each_member's_sign": {"agree": 2, "disagree": 0}, "on_each_pair's_order": {"agree": 1, "disagree": 0}}, "all methods": {"on_each_member's_sign": {"agree": 1, "disagree": 1}, "on_each_pair's_order": {"agree": 1, "disagree": 0}}, "HSE06-D3(BJ) against r²SCAN+rVV10": {"on_each_member's_sign": {"agree": 2, "disagree": 0}, "on_each_pair's_order": {"agree": 1, "disagree": 0}, "mean_difference": 0.18, "mean_absolute_difference_as_percent_of_the_mean_size": 16.2, "mean_absolute_difference_in_changes_between_members_as_percent_of_their_mean_size": 2.0}, "rev-vdW-DF2 against r²SCAN+rVV10": {"on_each_member's_sign": {"agree": 2, "disagree": 0}, "on_each_pair's_order": {"agree": 1, "disagree": 0}, "mean_difference": 0.285, "mean_absolute_difference_as_percent_of_the_mean_size": 25.7, "mean_absolute_difference_in_changes_between_members_as_percent_of_their_mean_size": 5.1}, "RPBE against r²SCAN+rVV10": {"on_each_member's_sign": {"agree": 1, "disagree": 1}, "on_each_pair's_order": {"agree": 1, "disagree": 0}, "mean_difference": 0.8, "mean_absolute_difference_as_percent_of_the_mean_size": 72.1, "mean_absolute_difference_in_changes_between_members_as_percent_of_their_mean_size": 6.1}}}]}